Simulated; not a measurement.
{"formula": "Ce4O4Se3", "space_group": "C2/m", "property": "magnetic moments under pressure", "method": {"name": "r²SCAN, from cells of slightly less and more volume with the shape and atoms relaxed, at 0 K", "program": "dft", "known_error": "In our tests of r²SCAN on three strongly magnetic metals, the net moment's fall with pressure was within 12% of the measured one in two of them, but three times too small in YFe₂, and in 29 crystals whose d ln m/d ln V was 1 or more, another meta-GGA found no magnetic order in half, and typically differed by a factor of two in the rest."}, "notes": ["The remaining notes are on the crystal's structure and ground state.", "A real form can lie above another if it is made at high pressure or temperature. DFT can also misrank two forms, as r²SCAN puts rutile above anatase, and hcp Co above bcc.", "r²SCAN leaves the 4f electron of trivalent Ce at the Fermi level, which can make an insulator a metal. A partly filled 4f shell has several states in r²SCAN, and a calculation can end in one that is up to 0.1 eV per atom above the lowest.", "Without a U, r²SCAN can turn an insulating oxide or halide with moments into a metal.", "r²SCAN can give a metal moments that are too large, or that the real one lacks, and can choose the wrong order."], "caution": "Some of these results are doubtful; see the notes after them.", "structure": {"cell": {"a": 12.915, "b": 4.02, "c": 8.519, "beta": 92.91}, "sites": [["Ce", "4i", 0.3333, 0, 0.8736], ["Ce", "4i", 0.3454, 0, 0.3915], ["O", "4i", 0.2466, 0, 0.6213], ["O", "4i", 0.2673, 0, 0.1298], ["Se", "2a", 0, 0, 0], ["Se", "4i", 0.0257, 0, 0.3282]], "relaxed_in": "r²SCAN", "starting_structure": "a measured one from the Crystallography Open Database"}, "values": {"log_moment_slope_with_log_volume": null, "hydrostatic_bulk_modulus_GPa": 80.2}, "ground_state": {"method": "r²SCAN", "program": "dft", "energy_above_hull_meV_per_atom": 57, "magnetic_order": "ferromagnetic", "kind_of_order_is_decided_in_this_method": false}, "notes_on_the_results": {"notes": ["With 2% less and more volume (steps of 0.02 in ln V), and the shape and atoms relaxed, in the same magnetic order, the pressure changes by +1.66 and −1.55 GPa, which is a bulk modulus of 80.2 GPa. Each 1% of volume changes a by 0.49%, b by 0.30% and c by 0.22%, and the angles too.", "The integral of the spin density's size, which is 0.37 μB per atom, changes by −2.01% when squeezed and by +0.64% when stretched, but some spins turn over, so no slope is given.", "Its elastic constants didn't settle whether the structure is mechanically stable, and these results are for it with its symmetry kept.", "The remaining notes are on the crystal's structure and ground state.", "The crystal's relaxation began in space group Amm2 with 11 atoms in the primitive cell, and didn't keep that symmetry.", "The crystal lies 57 meV per atom above another structure of this formula, one built by analogy in space group Pbam.", "The magnetic order is undecided, since the lowest states are too close to rank with confidence."]}, "run_times": {"this_property": ["r²SCAN relaxation in a fixed cell, with its SCF unconverged, 11 runs (22 atoms, 192 k-points, spin-polarised): 12 to 24 min each on 16 vCPUs (AMD EPYC), summing to 3.4 h.", "r²SCAN relaxation in a fixed cell, 11 runs (22 atoms, 192 k-points, spin-polarised): from 76 min (1 step) to 3.6 h (6 steps) on 32 vCPUs, summing to 25 h.", "Together these used 850 vCPU-hours."]}}